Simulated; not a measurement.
{"formula": "CuMg4O5", "space_group": "I4/mmm", "property": "magnetic ground state among collinear orders", "method": {"name": "r²SCAN+U (U = 3 eV on Cu)", "program": "dft", "known_error": "It can choose the wrong order, or give one to a crystal that really has none, and on three antiferromagnets of divalent Cu in our tests, r²SCAN with a U made the strongest coupling 1.3 to 1.9 times the measured one. Its competing phases and elements may have used one too. Put on one zero, their energies agreed within 0.13 meV per atom in nine of ten, but about one magnetic run in fifty ended in another state."}, "notes": ["The moments are spins alone, and a site's is that within a sphere whose radius is about 0.4 of its atom's shortest bond.", "A label such as O1 counts that element's sites, in the structure's order."], "caution": "Some of these results are doubtful; see the notes after them.", "structure": {"cell": {"a": 3.007, "c": 20.64}, "sites": [["Cu", "2a", 0, 0, 0], ["Mg", "4e", 0, 0, 0.1996], ["Mg", "4e", 0, 0, 0.4028], ["O", "2b", 0, 0, 0.5], ["O", "4e", 0, 0, 0.0987], ["O", "4e", 0, 0, 0.3007]], "relaxed_in": "r²SCAN+U (U = 3 eV on Cu)", "starting_structure": "a calculated one from the Materials Project"}, "values": {"magnetic_order": "ferromagnetic", "kind_of_order_is_decided_in_this_method": false, "net_moment_μB_per_formula_unit": 1.0, "magnetisation_T": 0.12, "site_moments_μB": {"Cu": 0.69, "O1": 0.15, "O2": 0.08}, "spin_polarisation_at_fermi_level_percent": -100, "whole_band_gap_of_the_insulating_spin_eV": 3.28, "list_of_orders": [{"order": "parallel spins", "energy_meV_per_magnetic_atom": 0}, {"order": "spins opposed in none of the Cu–Cu pairs at 3.01 Å, none at 4.25 Å and all at 10.54 Å", "energy_meV_per_magnetic_atom": 0.1}, {"order": "spins opposed in half of the Cu–Cu pairs at 3.01 Å, half at 4.25 Å and 1/4 at 10.54 Å", "energy_meV_per_magnetic_atom": 3.8}, {"order": "spins opposed in half of the Cu–Cu pairs at 3.01 Å, half at 4.25 Å and 3/4 at 10.54 Å", "energy_meV_per_magnetic_atom": 3.8}, {"order": "spins opposed in half of the Cu–Cu pairs at 3.01 Å, all at 4.25 Å and half at 10.54 Å (0.3 μB on Cu)", "energy_meV_per_magnetic_atom": 321}]}, "ground_state": {"method": "r²SCAN+U", "program": "dft", "energy_above_hull_meV_per_atom": 42}, "notes_on_the_results": {"notes": ["By their coarse meshes of k-points, the list's energies can be several meV off.", "The polarisation is averaged over about 0.1 eV, and is negative since it favours the minority spin.", "Another structure of this formula, one from the Materials Project in space group C2/m, lies 15 meV per atom below the crystal.", "The magnetic order is undecided, since the lowest states are too close to rank with confidence. One of them has opposed spins and no net moment, and the values are for another. The pairs that O bridges at over 140° are Cu–O–Cu at 4.25 Å (180°).", "This is the lowest state found from seven collinear starts. The list's distances and energies, per Cu, are from rougher runs with fewer k-points, on the structure relaxed from parallel spins. With the two compared states relaxed and with the full k-points, the best other state lies within 0.1 meV per Cu of it. The list leaves out further states, from +7.3 up.", "The Cu ions lie on a symmetry axis and, by a rough count from the net moment, may have their d level partly filled, and no run started from a Jahn–Teller distortion that alternates from ion to ion. So r²SCAN+U could have missed a gap that needs such a distortion, or an order of the orbitals or charges.", "The electrons with a U may settle in several states, and this is the lowest that a search found in this cell.", "It is a half-metal, with its gap in the majority spin.", "The crystal comes out as a metal with its U, which suits insulators: a U favours moments, and an order of charges or orbitals that would open a gap can be missed."]}}